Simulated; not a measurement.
{"material": "amorphous SiO₂/largely crystalline HfO₂ with an oxide layer of 75% Ho and 25% Nb", "family": "dipole layers between amorphous silica and largely crystalline hafnia", "design": {"dopant": "Nb", "codopant": "Ho", "share": 75}, "added_cations_1e14_per_cm2": {"Ho": 5.44, "Nb": 1.81}, "method": "Learned potentials made this structure. NEP89 quenched the two films, and PET-MAD relaxed them, and then, with every mass set to 25 u, melted the middle of the stack at 5000 K, held it at 3200 K for 4.5 ps, cooled it to 1400 K in 9 ps and then to 100 K, and relaxed it. r²SCAN in our DFT code at 500 eV (PAW, Γ point, dipole correction) then relaxed it for up to 12 steps, towards 0.12 eV/Å. Atoms tagged 0 stayed where the potentials put them, and those tagged 2 moved as one body. The undoped stacks' and crystalline oxides' values were calculated beforehand in our DFT code, with the same PAW files. A threshold shift is the vacuum step of a blank, which is the same stack with a layer of HfO₂, less this stack's. The learned potential is poor for open 4f shells, so it melted Y in place of Ho, and only the DFT relaxation tells the two apart. There Ho is trivalent, with its 4f electrons held in the core, so their levels are left out of the gap.", "check_against_measurements": "This method missed its check: for six elements, differences between mean shifts were 0.32 V off, where 0.25 was allowed and predicting no change gives 0.44. That supports a large change's direction, and not its size. The other quantities are unchecked. No measured shift was compared for Ho. No measured shift was compared for Nb.", "limits": "There is no silicon channel, gate metal or fixed charge, and the layer was put at the interface by hand. The potentials have no explicit long-range electrostatics. PET-MAD's energies favour large dipoles more than r²SCAN's do, so it probably exaggerates differences between layers. The slab's free faces can set its gap. The melt's height is fixed by an assumed volume for each oxide, which the added thickness mostly repeats.", "note": "This is one small glass. Its step scatters from glass to glass by 0.6 to 1.2 V, depending on the layer, so only the mean of many is a prediction. A state's shares are as our DFT code divides it among the atoms, and another division would give other shares.", "caution": "Some of these results are doubtful; see the notes after them.", "zero_of_the_shifts": "The blank only adds HfO₂ to HfO₂, which should shift nothing, yet its vacuum step lies 0.26 ± 0.05 V from that of the stack with no layer, for an unknown cause. So the zero of these shifts is unsure by about that much, and those from the blank were mostly more negative than the measured ones.", "threshold_shift_of_all_cells_V": {"mean": -0.393, "standard_error": 0.077, "cells": 127, "mean_from_the_stack_with_no_layer": -0.137}, "r2SCAN": {"vacuum_step_hafnia_less_silica_eV": -2.139, "slab_gap_eV": 3.959, "highest_filled_state_shares": {"O": 0.96, "Si": 0.03, "Hf": 0.0, "Ho": 0.01, "Nb": 0.0}, "lowest_empty_state_shares": {"O": 0.35, "Si": 0.01, "Hf": 0.01, "Ho": 0.02, "Nb": 0.61}, "threshold_shift_V": 0.722, "largest_force_left_eV_per_angstrom": 0.114, "dopants": {"Ho": {"effective_coordination_number": 5.52, "oxygen_bond_angstrom": 2.285, "share_of_its_oxygens_on_Si": 0.59, "share_of_its_oxygens_on_Hf": 0.32}, "Nb": {"effective_coordination_number": 4.66, "oxygen_bond_angstrom": 1.927, "share_of_its_oxygens_on_Si": 0.56, "share_of_its_oxygens_on_Hf": 0.11}}, "Si_O_Si_bridges": 38, "oxygens_on_one_Si": 20, "O_O_bonds": 0}, "structure_from_the_learned_potentials": {"cell_angstrom": [10.5, 10.5, 30.0], "elements": "O O O O O O Si O O O O O Si Si O O Si O O Si O O Si Si O O O Si O Si Si O O O O O Si O O O Si O O Si Si Si O Si Si Si Si Si O O Si Si O O O O O Si O O Si O O O O O O O Hf O Hf Hf O Hf Hf Hf O Hf O O O O O O O Hf Hf O Hf Hf O O O O Hf O O O Hf O O O O Hf O O O O O Hf O O O Hf Hf Hf O Hf O O O Hf Hf O O O O O O O O O O Hf Hf O O O Hf O O O O Ho Ho O Nb O O O O Nb O O O Ho Ho Ho O Ho O O", "tags": "1101110100001111010000111111010101100110101000101111100111111001100000012111212122221221212121112122112121121112211121111222212211221222212111221111111111111111111111", "positions_angstrom": [[7.246, 9.682, 12.335], [3.553, 1.629, 19.023], [5.738, 10.232, 6.579], [2.939, 3.002, 15.405], [10.47, 6.779, 12.136], [6.717, 1.999, 12.023], [6.43, 6.566, 7.808], [8.77, 8.191, 10.717], [1.25, 0.537, 7.692], [0.655, 1.933, 5.572], [3.642, 8.702, 7.017], [6.142, 5.999, 9.329], [7.76, 3.014, 11.164], [5.194, 6.948, 10.257], [10.06, 1.3, 9.35], [5.817, 9.489, 17.834], [0.728, 7.141, 8.208], [2.228, 1.834, 9.75], [9.621, 7.134, 5.662], [8.644, 1.46, 8.547], [10.139, 5.967, 7.966], [3.02, 0.403, 5.899], [2.528, 7.896, 14.259], [7.373, 8.273, 11.557], [7.247, 6.924, 12.482], [3.012, 9.067, 15.283], [8.556, 9.765, 14.465], [0.218, 6.226, 13.62], [0.461, 9.756, 5.467], [6.311, 5.56, 12.378], [0.999, 1.764, 8.729], [4.919, 6.081, 11.61], [2.16, 6.698, 7.556], [0.765, 7.409, 9.795], [5.079, 0.901, 13.441], [4.944, 6.432, 7.093], [1.363, 0.512, 6.076], [7.813, 2.464, 9.603], [2.176, 0.398, 12.899], [7.773, 0.113, 8.32], [3.418, 0.71, 9.884], [8.379, 9.39, 6.15], [3.483, 6.669, 14.692], [7.14, 9.61, 7.207], [4.124, 10.233, 6.957], [3.674, 7.267, 7.728], [2.829, 9.86, 10.541], [10.28, 2.947, 6.557], [10.348, 7.932, 11.03], [6.816, 9.375, 16.541], [2.036, 9.647, 11.942], [5.039, 1.937, 12.166], [5.947, 5.116, 13.882], [0.056, 8.493, 7.613], [9.87, 8.713, 6.16], [9.574, 3.352, 16.98], [0.486, 9.309, 11.578], [2.641, 8.304, 12.699], [1.188, 4.911, 13.575], [9.32, 5.763, 14.275], [8.58, 9.452, 20.17], [9.252, 5.818, 6.61], [8.962, 2.128, 7.095], [7.011, 4.456, 11.412], [2.04, 3.063, 16.763], [9.746, 4.379, 5.966], [3.961, 7.389, 9.323], [6.796, 8.162, 7.871], [7.65, 5.815, 7.015], [4.055, 0.388, 8.45], [0.745, 3.134, 7.872], [6.046, 8.274, 10.622], [5.226, 6.67, 23.003], [2.567, 4.094, 17.918], [5.124, 0.379, 19.179], [8.666, 5.722, 19.093], [5.225, 2.786, 24.476], [6.958, 8.252, 20.508], [3.475, 4.082, 24.106], [1.768, 0.413, 19.118], [1.726, 2.786, 24.479], [6.977, 9.333, 24.104], [10.476, 0.303, 22.718], [6.975, 2.832, 22.522], [3.377, 9.57, 18.76], [5.228, 8.038, 24.474], [5.225, 10.478, 24.528], [6.948, 1.377, 18.91], [3.474, 2.831, 22.522], [1.861, 5.813, 18.844], [3.476, 9.332, 24.104], [8.731, 6.993, 20.87], [6.973, 4.082, 24.106], [10.371, 3.083, 20.438], [0.023, 1.528, 19.16], [1.63, 4.207, 20.32], [3.476, 0.304, 22.715], [8.657, 1.69, 20.798], [8.724, 6.668, 23.004], [10.479, 8.082, 22.518], [1.716, 9.471, 20.671], [0.163, 9.504, 18.637], [10.476, 9.33, 24.105], [1.768, 1.647, 20.889], [3.477, 5.554, 22.717], [8.339, 9.752, 17.117], [5.279, 1.697, 20.893], [1.725, 6.668, 23.002], [0.466, 9.87, 15.884], [9.825, 4.014, 18.463], [5.305, 5.759, 17.028], [8.726, 8.037, 24.475], [8.725, 10.479, 24.533], [7.0, 2.954, 20.363], [0.539, 3.595, 16.28], [8.743, 4.249, 20.714], [10.477, 2.83, 22.524], [8.849, 0.47, 18.837], [0.022, 8.314, 20.383], [3.34, 3.018, 20.447], [5.288, 9.472, 20.579], [5.227, 1.419, 23.004], [3.477, 8.081, 22.52], [1.725, 5.228, 24.529], [5.225, 5.228, 24.531], [5.474, 5.665, 18.989], [1.726, 1.418, 23.006], [8.727, 2.787, 24.479], [6.485, 7.936, 15.906], [4.965, 4.151, 20.229], [8.722, 5.228, 24.532], [6.974, 5.554, 22.716], [1.812, 6.949, 20.769], [6.979, 8.082, 22.519], [1.725, 8.036, 24.473], [6.978, 0.306, 22.716], [1.727, 10.477, 24.532], [3.461, 8.279, 20.416], [10.475, 4.082, 24.108], [3.667, 6.786, 18.942], [5.253, 6.931, 20.887], [0.026, 6.762, 19.037], [8.728, 1.419, 23.007], [10.473, 5.554, 22.718], [8.822, 6.444, 17.169], [9.22, 1.72, 17.043], [4.228, 3.25, 12.485], [7.311, 5.852, 15.621], [4.103, 7.612, 16.711], [6.994, 6.996, 18.978], [9.553, 0.466, 15.44], [1.878, 1.478, 17.17], [0.927, 7.438, 14.527], [8.478, 3.929, 15.981], [8.169, 1.759, 14.292], [6.989, 0.443, 13.738], [9.154, 3.085, 11.919], [0.262, 1.576, 14.533], [1.862, 6.897, 17.161], [10.469, 7.876, 16.84], [3.476, 4.58, 13.922], [9.749, 3.488, 13.906], [7.074, 4.371, 18.841], [2.33, 0.692, 14.963], [6.302, 0.026, 15.501], [4.608, 1.297, 10.762]]}, "structure_after_r2SCAN": {"cell_angstrom": [10.5, 10.5, 30.0], "elements": "O O O O O O Si O O O O O Si Si O O Si O O Si O O Si Si O O O Si O Si Si O O O O O Si O O O Si O O Si Si Si O Si Si Si Si Si O O Si Si O O O O O Si O O Si O O O O O O O Hf O Hf Hf O Hf Hf Hf O Hf O O O O O O O Hf Hf O Hf Hf O O O O Hf O O O Hf O O O O Hf O O O O O Hf O O O Hf Hf Hf O Hf O O O Hf Hf O O O O O O O O O O Hf Hf O O O Hf O O O O Ho Ho O Nb O O O O Nb O O O Ho Ho Ho O Ho O O", "tags": "1101110100001111010000111111010101100110101000101111100111111001100000012111212122221221212121112122112121121112211121111222212211221222212111221111111111111111111111", "positions_angstrom": [[7.319, 9.614, 12.339], [3.948, 1.517, 18.922], [5.738, 10.232, 6.579], [3.253, 2.891, 15.312], [10.616, 6.686, 12.114], [6.819, 1.906, 12.02], [6.43, 6.566, 7.808], [8.844, 8.126, 10.736], [1.25, 0.537, 7.692], [0.655, 1.933, 5.572], [3.642, 8.702, 7.017], [6.142, 5.999, 9.329], [7.821, 2.972, 11.158], [5.195, 6.93, 10.266], [10.061, 1.298, 9.35], [6.275, 9.324, 17.852], [0.728, 7.141, 8.208], [2.234, 1.797, 9.761], [9.621, 7.134, 5.662], [8.644, 1.46, 8.547], [10.139, 5.967, 7.966], [3.02, 0.403, 5.899], [2.77, 7.804, 14.2], [7.435, 8.211, 11.546], [7.337, 6.861, 12.466], [3.285, 8.974, 15.212], [8.789, 9.684, 14.357], [0.438, 6.115, 13.571], [0.461, 9.756, 5.467], [6.397, 5.507, 12.359], [0.999, 1.764, 8.729], [4.983, 6.037, 11.627], [2.16, 6.698, 7.556], [0.809, 7.409, 9.787], [5.225, 0.842, 13.517], [4.944, 6.432, 7.093], [1.363, 0.512, 6.076], [7.82, 2.456, 9.597], [2.368, 0.295, 12.836], [7.773, 0.113, 8.32], [3.417, 0.659, 9.89], [8.379, 9.39, 6.15], [3.751, 6.588, 14.619], [7.14, 9.61, 7.207], [4.124, 10.233, 6.957], [3.674, 7.267, 7.728], [2.801, 9.777, 10.452], [10.28, 2.947, 6.557], [10.419, 7.873, 11.053], [7.179, 9.248, 16.488], [2.133, 9.539, 11.906], [5.143, 1.815, 12.186], [6.115, 5.036, 13.874], [0.056, 8.493, 7.613], [9.87, 8.713, 6.16], [9.914, 3.224, 16.889], [0.554, 9.222, 11.676], [2.804, 8.206, 12.634], [1.414, 4.808, 13.507], [9.544, 5.636, 14.218], [8.979, 9.322, 20.072], [9.252, 5.818, 6.61], [8.962, 2.128, 7.095], [7.058, 4.4, 11.378], [2.377, 2.946, 16.68], [9.746, 4.379, 5.966], [3.961, 7.389, 9.323], [6.796, 8.162, 7.871], [7.65, 5.815, 7.015], [4.055, 0.388, 8.45], [0.745, 3.134, 7.872], [6.084, 8.231, 10.646], [5.624, 6.55, 22.907], [2.919, 3.983, 17.819], [5.52, 0.264, 19.108], [9.047, 5.612, 18.979], [5.624, 2.666, 24.38], [7.344, 8.135, 20.403], [3.874, 3.962, 24.01], [2.161, 0.299, 19.013], [2.124, 2.667, 24.383], [7.375, 9.213, 24.008], [10.874, 0.183, 22.622], [7.374, 2.712, 22.426], [3.787, 9.461, 18.675], [5.627, 7.918, 24.378], [5.624, 10.358, 24.432], [7.342, 1.262, 18.833], [3.872, 2.711, 22.425], [2.255, 5.718, 18.748], [3.874, 9.213, 24.008], [9.119, 6.872, 20.772], [7.372, 3.962, 24.01], [10.75, 2.971, 20.344], [0.407, 1.39, 19.089], [2.01, 4.087, 20.219], [3.874, 0.184, 22.618], [9.046, 1.57, 20.709], [9.122, 6.548, 22.908], [10.878, 7.963, 22.422], [2.1, 9.343, 20.566], [0.556, 9.371, 18.521], [10.874, 9.21, 24.009], [2.174, 1.52, 20.794], [3.875, 5.435, 22.621], [8.723, 9.627, 17.007], [5.67, 1.58, 20.805], [2.124, 6.548, 22.906], [0.772, 9.767, 15.744], [10.154, 3.859, 18.383], [5.664, 5.656, 16.93], [9.125, 7.917, 24.379], [9.124, 10.359, 24.437], [7.388, 2.84, 20.268], [0.881, 3.49, 16.211], [9.129, 4.13, 20.641], [10.875, 2.71, 22.428], [9.236, 0.35, 18.742], [0.404, 8.194, 20.279], [3.72, 2.898, 20.35], [5.678, 9.36, 20.519], [5.625, 1.299, 22.907], [3.875, 7.962, 22.423], [2.124, 5.108, 24.433], [5.624, 5.108, 24.435], [5.857, 5.544, 18.883], [2.124, 1.298, 22.91], [9.126, 2.668, 24.383], [6.819, 7.828, 15.826], [5.34, 4.029, 20.127], [9.12, 5.108, 24.436], [7.373, 5.434, 22.62], [2.213, 6.828, 20.672], [7.378, 7.963, 22.422], [2.124, 7.917, 24.377], [7.377, 0.186, 22.62], [2.125, 10.358, 24.435], [3.859, 8.167, 20.318], [10.873, 3.962, 24.012], [4.063, 6.688, 18.835], [5.651, 6.807, 20.79], [0.411, 6.64, 18.939], [9.126, 1.3, 22.911], [10.872, 5.435, 22.622], [9.19, 6.344, 17.072], [9.579, 1.592, 16.954], [4.385, 3.172, 12.445], [7.626, 5.741, 15.529], [4.45, 7.484, 16.585], [7.375, 6.868, 18.885], [9.847, 0.35, 15.318], [2.228, 1.361, 17.086], [1.179, 7.302, 14.501], [8.804, 3.81, 15.913], [8.42, 1.671, 14.228], [7.177, 0.389, 13.728], [9.232, 3.052, 11.884], [0.541, 1.507, 14.446], [2.24, 6.821, 17.086], [10.833, 7.788, 16.765], [3.681, 4.494, 13.873], [9.969, 3.369, 13.816], [7.455, 4.254, 18.755], [2.638, 0.602, 14.861], [6.596, -0.065, 15.52], [4.619, 1.133, 10.834]]}, "notes_on_the_results": {"known_limit": "Where our DFT code holds a lanthanide's 4f shell in the core, it uses pslibrary's PAW files with an added f projector. That projector was set by agreement with VASP, so a repeat in VASP isn't wholly independent. "}, "run_times": ["melt and quench of 2 cells with the learned potential PET-MAD, 64 runs (166 atoms): 2,017 to 4,886 s each on 4 vCPUs (AMD EPYC, Intel Xeon).", "r²SCAN relaxation in our DFT code, 128 runs (166 atoms): 128 to 1,450 s each on 16 vCPUs (AMD EPYC, Intel Xeon).", "HSE06 single point in our DFT code, 4 runs (166 atoms): 413 to 630 s each on 16 vCPUs (AMD EPYC)."]}